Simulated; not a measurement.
{"subject": "A step of wet etching: the Hf–O bond of Hf(OH)₃–OHf(OH)₃, attacked in water by water, with 6 further water molecules", "context": "The cluster is a free molecule that stands for one site of HfO₂, with no lattice to hold it. A metal starts with at most four neighbours here, fewer than it has in many solids, and so may react far more easily than its film. Its levels include its uptake of water, which is taken to be fast, so they aren't like for like with a nonmetal's. It can take up only the case's own few waters, which it shares with any second metal, so it may still have too few. The etchant is met in rinses and every aqueous bath. Clusters and etchants are crossed systematically, so this needn't be a workable etch, and one step's rate isn't a film's etch rate.", "cluster_smiles": "[OH][Hf]([OH])([OH])[O:2][Hf:1]([OH])([OH])[OH]", "etchant_smiles": "[OH2:3]", "numbered_atoms": "1 is the centre, 2 leaves it, and 3 or an atom like it attacks. Protons on N, O, S and halogens are free to move, so the names are of the starting forms.", "total_charge": 0, "method": {"search": "A learned potential (OrbMol-v2), with a correction for the solvent that we fitted to DFT, searched at random for the complexes, intermediates and saddles, with protons passing directly or by way of the other molecules. It kept only paths on which the named etchant breaks the named bond, though a water may bind the centre too, and which leave the cluster's other bonds whole. So an attack by another of the molecules, on another bond or on a capping group may be faster. It also left out structures with a further bridge to a metal, which can be much lower. Most of that search ran on a quicker network that we taught to copy the potential, which then refined the lowest. A second search tried more of the waters on each metal, and other ways of sharing them and their protons, at the minima and saddles of the likelier paths, and a third did so again at those that then seemed to decide the barrier. DFT converged those that seemed clearly lower, and ωB97M-V chose among them. B3LYP-D4 binds each of a metal's ligands about 10 kJ/mol more weakly than ωB97M-V. That, and its liking for H₃O⁺, were then allowed for in choosing those forms, the paths and the side wells. All structures are closed shells, so no path by way of radicals, or of the solid's own electrons and holes, was searched.", "structures_and_vibrations": "B3LYP-D4 in PySCF, in a C-PCM continuum of water with SMD's radii (but at least 2 Å for metals), then converged the lowest candidates, followed each saddle downhill to both its ends by relaxations in short steps, and gave the vibrations, by differences of its forces. Its basis is def2-SVP on H to F, and def2-TZVP on heavier atoms without the main groups' f functions, with diffuse functions on N, chalcogens and halogens. Every structure, vibration and energy here is from DFT or beyond. ", "energies": "Final energies are single points by PySCF, in the def2-TZVPD basis with density fitting, in SMD's continuum of water at 25 °C, with SMD18's radii for Br and I and at least 2 Å for each metal. Elements past Kr have def2's scalar-relativistic core potentials, and there is no other relativity, no spin–orbit coupling and no counterpoise correction. The second continuum is C-PCM, with 1.2 times the van der Waals radii (1.32 Å for H, and at least 2.4 Å for metals) and no surface tensions. The values in a vacuum are on the same structures. There most ions with two or more negative charges don't bind their last electrons, which only the basis holds in. CCSD(T) is a composite estimate of its basis limit in a vacuum, with ωB97M-V's solvation energy added: Hartree–Fock in quadruple zeta, MP2's correlation extrapolated from triple and quadruple zeta (both by PySCF), and Psi4's DLPNO-CCSD(T) less its local MP2 in triple zeta, with its normal cut-offs, but for a tight one on pairs and looser ones on triples. The bases are jun-cc-pV(n+d)Z for H, B to F and Al to Cl, cc-pwCVnZ for the d block, and aug-cc-pwCVnZ less its highest diffuse shell for the heavier p block, with core potentials from Cu on. The d block's outer cores and the heavier p block's d shells are correlated, and other cores are frozen. On 14 small reactions of ours, the local approximation was 0.014 eV (0.6% of their mean size) from canonical CCSD(T) on average, and at most 0.04 eV (3%), and bound every complex a little too weakly. ωB97M-V was repeated in def2-QZVPPD, as a check of the basis. Psi4 repeated ωB97M-V as a second code, with PCMSolver's IEF-PCM on the same spheres, in the median of five tilings. It began from PySCF's orbitals in a small basis, and took from PySCF SMD's surface tensions and any core potentials' integrals.", "charges_and_bond_orders": "Charges, Wiberg's bond orders (both in intrinsic atomic orbitals) and frontier levels are ωB97M-V's in SMD. Atoms are numbered by their lines in that point's own structure, and angles are in degrees.", "free_energies": "A free energy adds to each method's energy the zero-point and thermal terms of a rigid rotor and harmonic oscillator, with Grimme's free-rotor entropy for soft modes, at 1 mol/L. Each state is the lowest arrangement that was found for it, with no symmetry number or entropy of conformers, so values are for one bond. Changes of conformer and of hydrogen bonds, the moves of protons away from an intermediate's centre or within the reactants' and products' complexes, and a metal's uptake of water are all taken to be fast.", "barriers_and_rates": "The barrier is the largest rise in free energy along the path, from the separate reactants, their complex, or any intermediate that is reached before that rise's top. B3LYP-D4, with estimated thermal terms, judges which minima off the path are so reached. But where such a minimum seemed deep enough to raise the barrier, and its way in lay within about 30 kJ/mol of that top, ωB97M-V at 25 °C settles it for all methods. Every method's barrier is along the path that is lowest by ωB97M-V, which needn't be its own lowest. Rates are Eyring's, with no tunnelling or recrossing. The continuum is that of pure water at 25 °C at every temperature, which is a rough stand-in for a hot or concentrated bath, and its own entropy is counted in the energy. Bringing molecules together costs a gas's entropy here, so a barrier from the separate reactants probably grows too fast with temperature, by roughly 15 kJ/mol in 100 K, and these rates give no reliable activation energy."}, "known_errors": "These calculations missed their check against measurements, in every method. On 31 measured rates of molecules in water, ωB97M-V's barriers are 13 kJ/mol (17%) off on average, which is over a hundredfold in rate. It orders 49 of 53 clearly different pairs of molecules' rates rightly, but its differences are about as far off as the measured ones are large. Against 19 etch rates of Si, Ge and their compounds, each taken as one site's barrier, it's 27 kJ/mol (30%) off, and orders only 16 of 21 clear pairs rightly, so it doesn't predict selectivities. Its 22 activation energies are 30 kJ/mol (51%) too low on average. No molecule tested an oxidation, fluoride's attack on Si, or any bond of Si or Ge but Si–O, and nothing tested HfO₂, ZrO₂, a low-k film or any III–V compound but AlN. For metals, ωB97M-V's barriers are 15 kJ/mol (29%) too low on average for eight exchanges on dissolved Al and Ga. Against nine etch rates of metals' oxides they are 44 (54%) too low, and order only 8 of 14 clear pairs rightly. In our own tests, three new searches in place of the one, with an earlier and less thorough way of following them up, moved 102 barriers by 4 kJ/mol (6%) on average, 13 of them by over 10, and by at most 26. Converging and vibrating the structures again in a triple-zeta basis on every atom moved 21 smaller cases' barriers by 1.2 kJ/mol (1.4%) on average, and by at most 4. The forces leave out the grid's response. Adding it, on a finer grid, moved 34 structures' free energies by 0.3 kJ/mol on average (0.4% of a typical barrier), and by at most 3.", "separate_reactants": {"about": "The zero of every level is the cluster alone at 1 mol/L, and the etchant together with its waters at 7.9 mol/L, which is pure water's 55.3 shared among such clusters, each in the continuum. Its metal has taken up no more water there, so the other levels include any that it then binds.", "cluster": {"centre": "Hf6", "centre's_charge": 1.86, "centre's_neighbours": [{"atoms": "Hf6–O5", "group": "O(Hf), which leaves", "length_ang": 1.968, "bond_order": 0.92, "charge": -0.86, "hydrogen_bonds_accepted": 0}, {"atoms": "Hf6–O7", "group": "OH", "length_ang": 1.984, "bond_order": 0.88, "charge": -0.87, "hydrogen_bonds_accepted": 0, "angle_from_the_leaving_atom": 113}, {"atoms": "Hf6–O8", "group": "OH", "length_ang": 2.009, "bond_order": 0.8, "charge": -0.87, "hydrogen_bonds_accepted": 1, "angle_from_the_leaving_atom": 103}, {"atoms": "Hf6–O9", "group": "OH", "length_ang": 1.998, "bond_order": 0.85, "charge": -0.88, "hydrogen_bonds_accepted": 0, "angle_from_the_leaving_atom": 109}], "highest_filled_eV": -10.87, "lowest_empty_eV": 0.514}, "etchant_with_its_waters": {"molecules": "7 H₂O", "highest_filled_eV": -11.264}}, "mechanism": "hydrolysis, in which the metal's uptake of water isn't counted as a step of its own", "lowest_path_found": [{"point": "the reactants' complex", "molecules": "Hf₂H₁₄O₁₁ + 3 H₂O", "free_energy_at_25_C_kJ_per_mol": {"ωB97M-V": -129.1, "PBE0-D3(BJ)": -99.8, "r²SCAN-D4": -121.1, "LC-ωPBE-D3(BJ)": -128.4, "ωB97M-V in C-PCM": -168.3}, "energy_without_thermal_terms_by_ωB97M-V_kJ_per_mol": -202.1, "centre": "Hf6", "centre's_charge": 1.73, "centre's_neighbours": [{"atoms": "Hf6–O5", "group": "OH(Hf), which leaves", "length_ang": 2.187, "bond_order": 0.45, "charge": -0.82, "hydrogen_bonds_accepted": 0}, {"atoms": "Hf6–O7", "group": "OH", "length_ang": 2.017, "bond_order": 0.84, "charge": -0.87, "hydrogen_bonds_accepted": 0, "angle_from_the_leaving_atom": 165}, {"atoms": "Hf6–O8", "group": "OH₂", "length_ang": 2.32, "bond_order": 0.31, "charge": -0.72, "hydrogen_bonds_accepted": 0, "angle_from_the_leaving_atom": 82}, {"atoms": "Hf6–O9", "group": "OH", "length_ang": 2.047, "bond_order": 0.74, "charge": -0.84, "hydrogen_bonds_accepted": 1, "angle_from_the_leaving_atom": 98}, {"atoms": "Hf6–O13", "group": "OH", "length_ang": 2.075, "bond_order": 0.68, "charge": -0.88, "hydrogen_bonds_accepted": 1, "angle_from_the_leaving_atom": 85}, {"atoms": "Hf6–O14", "group": "OH", "length_ang": 2.135, "bond_order": 0.54, "charge": -0.84, "hydrogen_bonds_accepted": 2, "angle_from_the_leaving_atom": 80}]}, {"point": "saddle 1", "what": "Between the two ends of its descents, Hf6–O5 breaks.", "unstable_mode_per_cm": "83i", "that_mode_mostly_changes": ["O5–Hf6"], "free_energy_at_25_C_kJ_per_mol": {"ωB97M-V": -79.5, "PBE0-D3(BJ)": -48.3, "r²SCAN-D4": -75.3, "LC-ωPBE-D3(BJ)": -74.6, "ωB97M-V in C-PCM": -126.5}, "energy_without_thermal_terms_by_ωB97M-V_kJ_per_mol": -154.6, "centre": "Hf6", "centre's_charge": 1.72, "centre's_neighbours": [{"atoms": "Hf6–O5", "group": "OH(Hf), which leaves", "length_ang": 3.009, "bond_order": 0.09, "charge": -0.85, "hydrogen_bonds_accepted": 1}, {"atoms": "Hf6–O7", "group": "OH", "length_ang": 2.038, "bond_order": 0.77, "charge": -0.9, "hydrogen_bonds_accepted": 0, "angle_from_the_leaving_atom": 79}, {"atoms": "Hf6–O8", "group": "OH", "length_ang": 2.068, "bond_order": 0.68, "charge": -0.83, "hydrogen_bonds_accepted": 1, "angle_from_the_leaving_atom": 69}, {"atoms": "Hf6–O9", "group": "OH", "length_ang": 2.119, "bond_order": 0.56, "charge": -0.85, "hydrogen_bonds_accepted": 2, "angle_from_the_leaving_atom": 84}, {"atoms": "Hf6–O11", "group": "OH₂", "length_ang": 2.307, "bond_order": 0.34, "charge": -0.75, "hydrogen_bonds_accepted": 0, "angle_from_the_leaving_atom": 55}, {"atoms": "Hf6–O13", "group": "OH", "length_ang": 2.008, "bond_order": 0.88, "charge": -0.85, "hydrogen_bonds_accepted": 0, "angle_from_the_leaving_atom": 157}, {"atoms": "Hf6–O14", "group": "OH₂", "length_ang": 2.353, "bond_order": 0.3, "charge": -0.69, "hydrogen_bonds_accepted": 0, "angle_from_the_leaving_atom": 125}]}, {"point": "the products' complex", "molecules": "2 HfH₈O₆ + 2 H₂O", "free_energy_at_25_C_kJ_per_mol": {"ωB97M-V": -106.1, "PBE0-D3(BJ)": -77.8, "r²SCAN-D4": -100.4, "LC-ωPBE-D3(BJ)": -105.2, "ωB97M-V in C-PCM": -153.8}, "energy_without_thermal_terms_by_ωB97M-V_kJ_per_mol": -165.9, "centre": "Hf6", "centre's_charge": 1.72, "centre's_neighbours": [{"atoms": "Hf6–O5", "group": "OH(Hf), which leaves", "length_ang": 4.225, "bond_order": 0, "charge": -0.87, "hydrogen_bonds_accepted": 1}, {"atoms": "Hf6–O7", "group": "OH", "length_ang": 2.027, "bond_order": 0.81, "charge": -0.89, "hydrogen_bonds_accepted": 0}, {"atoms": "Hf6–O8", "group": "OH₂", "length_ang": 2.255, "bond_order": 0.37, "charge": -0.74, "hydrogen_bonds_accepted": 0}, {"atoms": "Hf6–O9", "group": "OH", "length_ang": 2.111, "bond_order": 0.59, "charge": -0.86, "hydrogen_bonds_accepted": 1}, {"atoms": "Hf6–O11", "group": "OH₂", "length_ang": 2.276, "bond_order": 0.35, "charge": -0.72, "hydrogen_bonds_accepted": 0}, {"atoms": "Hf6–O13", "group": "OH", "length_ang": 2.085, "bond_order": 0.66, "charge": -0.87, "hydrogen_bonds_accepted": 1}, {"atoms": "Hf6–O14", "group": "OH", "length_ang": 2.014, "bond_order": 0.84, "charge": -0.88, "hydrogen_bonds_accepted": 0}]}], "barrier": {"at_25_C_kJ_per_mol": {"ωB97M-V": 49.6, "PBE0-D3(BJ)": 51.5, "r²SCAN-D4": 45.8, "LC-ωPBE-D3(BJ)": 53.8, "ωB97M-V in C-PCM": 41.9}, "range_over_the_methods_kJ_per_mol": 11.9, "that_range_as_percent_of_ωB97M-V's_barrier": 24, "by_ωB97M-V_it_runs": "from the reactants' complex to saddle 1", "its_parts_by_ωB97M-V_kJ_per_mol": {"energy_in_a_vacuum": 28.3, "the_continuum": 19.2, "zero_point_energy": 1.0, "thermal_enthalpy": -1.8, "minus_T_times_entropy": 2.9}, "the_same_rise_by_the_structures'_B3LYP-D4_kJ_per_mol": 55.6, "the_same_rise_in_repeats_kJ_per_mol": {"ωB97M-V/def2-QZVPPD": 48.7, "ωB97M-V by Psi4": 49.4}}, "rates": [{"celsius": 25, "barrier_by_ωB97M-V_kJ_per_mol": 49.6, "log10_of_the_rate_per_second_in_pure_water": {"ωB97M-V": 4.1, "PBE0-D3(BJ)": 3.8, "r²SCAN-D4": 4.8, "LC-ωPBE-D3(BJ)": 3.4, "ωB97M-V in C-PCM": 5.5}}, {"celsius": 80, "barrier_by_ωB97M-V_kJ_per_mol": 50.0, "log10_of_the_rate_per_second_in_pure_water": {"ωB97M-V": 5.5, "PBE0-D3(BJ)": 5.2, "r²SCAN-D4": 6.0, "LC-ωPBE-D3(BJ)": 4.8, "ωB97M-V in C-PCM": 6.6}}, {"celsius": 160, "barrier_by_ωB97M-V_kJ_per_mol": 50.6, "log10_of_the_rate_per_second_in_pure_water": {"ωB97M-V": 6.8, "PBE0-D3(BJ)": 6.6, "r²SCAN-D4": 7.3, "LC-ωPBE-D3(BJ)": 6.3, "ωB97M-V in C-PCM": 7.8}}], "net_reaction": {"about": "That bond's reaction with the neutral reagent, between separate molecules in the continuum with no explicit water, each at 1 mol/L but for water, which is pure. Against eight measured equilibria, ωB97M-V's net reactions are 28 kJ/mol (109%) too favourable for the four in which HF replaces a borate's OH, and 6 (47%) off on average for the rest.", "smiles": "O + [OH][Hf]([OH])([OH])[O][Hf]([OH])([OH])[OH] >> [OH][Hf]([OH])([OH])[OH] + [OH][Hf]([OH])([OH])[OH]", "free_energy_at_25_C_kJ_per_mol": {"ωB97M-V": 4.7, "PBE0-D3(BJ)": 6.4, "r²SCAN-D4": 6.4, "LC-ωPBE-D3(BJ)": 4.1, "CCSD(T)": 12.6, "ωB97M-V in C-PCM": 1.8}, "energy_without_thermal_terms_by_ωB97M-V_kJ_per_mol": 36.6}, "starts_in_the_search": 12372, "series": ["M(OH)₃–OM(OH)₃, in which what changes is the element M", "Hf(OH)₃ bound to a metal through O, in which what changes is the group that leaves", "Hf(OH)₃–OHf(OH)₃ with each etchant"], "structures_ang": {"the separate cluster": ["O -1.800 1.002 2.934", "Hf -0.548 -0.175 1.911", "O -1.511 -1.560 0.855", "O 0.728 -0.978 3.224", "O 0.408 0.819 0.498", "Hf 0.603 0.547 -1.441", "O 2.437 0.015 -1.981", "O -0.698 -0.933 -1.832", "O 0.066 2.229 -2.377", "H -2.575 1.449 2.565", "H -1.360 -1.530 -0.115", "H 1.362 -1.684 3.034", "H 3.184 -0.222 -1.414", "H -0.691 -1.492 -2.621", "H 0.396 2.512 -3.241"], "the reactants' complex": ["O -1.261 -2.162 1.576", "Hf -2.098 -0.820 -0.036", "O -2.409 0.699 -1.399", "O -2.321 -2.378 -1.267", "O 0.017 -0.561 -0.455", "Hf 1.507 1.039 -0.501", "O 2.451 2.821 -0.528", "O -0.368 2.324 -0.962", "O 3.145 -0.098 -0.036", "O 0.842 -1.247 2.783", "O -0.861 0.317 -3.742", "O -3.927 -0.863 0.804", "O 1.595 0.655 -2.538", "O 0.897 1.182 1.540", "O 3.046 -2.289 1.518", "O -1.623 0.730 1.566", "H -1.886 -2.484 2.245", "H -3.278 1.113 -1.496", "H -2.281 -3.330 -1.105", "H 3.139 -1.482 0.940", "H 0.902 -0.332 2.403", "H 0.036 0.436 -3.340", "H 2.085 3.704 -0.661", "H 1.638 -1.703 2.413", "H -1.471 0.429 -2.982", "H 0.340 -1.324 -0.959", "H -4.256 -0.383 1.575", "H -1.194 1.788 -1.166", "H -2.138 1.549 1.513", "H 2.187 1.180 -3.094", "H 1.203 1.937 2.062", "H -0.257 2.944 -1.700", "H 3.846 -2.304 2.064", "H 3.818 -0.250 -0.716", "H -0.431 -1.835 2.073", "H -0.637 0.998 1.610"], "saddle 1": ["O 3.097 0.173 2.805", "Hf 1.638 1.000 1.652", "O 0.630 -1.036 1.422", "O 2.389 2.882 1.669", "O 0.468 1.535 -0.015", "Hf -0.441 -0.199 -2.300", "O -0.648 1.657 -3.118", "O 1.624 -0.113 -2.231", "O -0.527 -1.711 -0.819", "O -2.710 -1.353 0.776", "O -1.835 0.749 -0.726", "O 2.909 0.189 -0.038", "O -0.239 -1.339 -3.941", "O -2.679 -0.710 -2.816", "O 0.234 1.224 3.140", "O -1.455 -0.814 3.243", "H 3.949 -0.195 2.538", "H 0.226 -1.293 0.530", "H -2.941 -0.805 -3.745", "H 3.134 3.135 2.230", "H -2.348 -1.214 1.677", "H -0.162 -2.567 -1.090", "H 3.495 -0.566 0.119", "H -1.953 -1.716 0.255", "H 0.734 2.295 -0.550", "H -1.087 1.196 -0.222", "H 2.432 0.038 -0.933", "H -2.255 0.099 -0.107", "H -1.431 -1.280 4.091", "H -0.935 -1.769 -4.454", "H -3.348 -0.138 -2.405", "H 2.123 -0.598 -2.903", "H 0.125 2.062 3.611", "H -0.081 -1.195 2.082", "H -0.912 0.017 3.358", "H -1.220 2.360 -2.784"], "the products' complex": ["O -0.829 -1.695 -1.607", "Hf -0.054 0.183 -2.611", "O -0.993 1.284 -1.128", "O -1.580 0.016 -3.914", "O 1.614 -0.377 -1.500", "Hf 0.025 -1.065 2.353", "O -1.515 -1.962 3.320", "O 1.403 0.151 1.047", "O -0.013 -2.368 0.691", "O 0.949 -1.308 -4.109", "O -1.514 0.093 1.140", "O 0.848 1.737 -3.537", "O 0.028 0.608 3.596", "O 1.551 -2.018 3.258", "O -0.813 3.019 2.846", "O 0.698 2.712 0.560", "H -1.788 -1.829 -1.621", "H -1.736 1.856 -1.374", "H -1.920 -0.633 -4.541", "H -1.973 -2.744 2.983", "H 2.505 -0.168 -1.815", "H -0.493 -1.983 -0.668", "H 1.537 -1.984 -3.736", "H 0.373 -1.769 -4.742", "H -1.328 0.543 0.253", "H -2.413 -0.265 1.098", "H 1.622 2.207 -3.200", "H 1.512 -0.121 0.079", "H 0.071 2.325 -0.095", "H 0.714 0.695 4.272", "H 2.490 -1.913 3.056", "H 1.229 1.130 0.996", "H -0.473 3.669 3.478", "H 0.632 -3.086 0.636", "H -0.508 2.129 3.190", "H 0.141 2.931 1.346"]}, "run_times": ["search by a learned potential (OrbMol-v2) plus a model of solvation (36 atoms): 737 s on 32 vCPUs (Intel Xeon).", "convergence of saddles, with the descents to their ends, by B3LYP-D4 in C-PCM water, in PySCF, 3 runs (36 atoms): 1,071 to 1,783 s each on 16 vCPUs (AMD EPYC).", "relaxation of the lowest candidates by B3LYP-D4 in C-PCM water, in PySCF, 5 runs (36 atoms): 161 to 1,005 s each on 16 vCPUs (AMD EPYC, Intel Xeon).", "search by a learned potential (OrbMol-v2) plus a model of solvation, 5 runs (15 to 36 atoms): 150 to 1,488 s each on 16 vCPUs (AMD EPYC, Intel Xeon).", "vibrations by B3LYP-D4 in C-PCM water, in PySCF, 6 runs (36 atoms): 814 to 1,953 s each on 32 vCPUs (AMD EPYC, Intel Xeon).", "def2-TZVPD single points in PySCF, in four functionals in SMD water, and in ωB97M-V also in C-PCM and a vacuum, 8 runs (36 atoms): 1,534 to 2,050 s each on 8 vCPUs (AMD EPYC, Intel Xeon).", "relaxation of the lowest candidates by B3LYP-D4 in C-PCM water, in PySCF (15 atoms): 427 s on 8 vCPUs (AMD EPYC).", "vibrations by B3LYP-D4 in C-PCM water, in PySCF, 2 runs (15 to 21 atoms): 243 to 311 s each on 16 vCPUs (AMD EPYC).", "relaxation of the lowest candidates by B3LYP-D4 in C-PCM water, in PySCF, 3 runs (3 to 21 atoms): 17 to 242 s each on 4 vCPUs (AMD EPYC).", "search by a learned potential (OrbMol-v2) plus a model of solvation, 2 runs (3 to 9 atoms): 10 to 290 s each on 4 vCPUs (AMD EPYC).", "vibrations by B3LYP-D4 in C-PCM water, in PySCF, 2 runs (3 to 9 atoms): 7 to 174 s each on 4 vCPUs (AMD EPYC).", "ωB97M-V/def2-QZVPPD single point in SMD water, in PySCF, 3 runs (36 atoms): 794 to 1,060 s each on 32 vCPUs (AMD EPYC, Intel Xeon).", "def2-TZVPD single points in PySCF, in four functionals in SMD water, and in ωB97M-V also in C-PCM and a vacuum, 4 runs (3 to 21 atoms): 18 to 422 s each on 4 vCPUs (AMD EPYC).", "ωB97M-V/def2-QZVPPD single point in SMD water, in PySCF, 2 runs (15 to 21 atoms): 159 to 206 s each on 8 vCPUs (AMD EPYC)."]}